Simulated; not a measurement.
{"formula": "V3Mo(PO4)6", "space_group": "P1", "property": "orbital make-up of the electronic states", "method": {"name": "r²SCAN+U (U = 1 eV on V and 2.7 eV on Mo), with Löwdin's projections of the states", "program": "our DFT code", "known_error": "In our tests on eleven compounds of Cr to Ni, VASP's U, which acts on other orbitals than our DFT code's, gave the d states 1 to 9 points more of the valence edge, in one made the lowest empty state another band's, and moved the d states' centre up by up to 0.4 eV and the anion's p down by up to 0.6 in the five where those were compared, while another choice of orbitals often changes a share by 10 to 60% of itself."}, "notes": ["Our DFT code projects the states on free atoms' orbitals, made orthogonal by Löwdin's method, and our own script averages over energy, so counts and shares are approximate.", "A shell's centre is the mean energy of the middle 80% of its filled states, over all its element's atoms, and its marks are the means around their 10% and 90% points. Its count includes its share of the bonds, so a formally empty shell has one too.", "What a shell has below the lowest energy that is counted, as in the 2s bands of N, O and F, is left out, so its count can be short.", "Energies are from the valence-band top, and states are counted down to −12 eV. A shell may have gaps between its marks, so its centre is a mean and needn't be a level. Weight in a distant band can pull a mark far out, and the centre too.", "The U lowers the filled states of the shell that it acts on and raises the empty ones, so these figures depend on its size.", "The shares of the highest filled and the lowest empty state are means over any states that are degenerate with them. Those within 0.3 eV can differ, since a flatter band nearby can outweigh that state.", "The rest of the states lies in shells that aren't named, such as most elements' outer s, or in no orbital, as between the atoms. Most metals' empty p shells aren't projected on, so their neighbours' counts and shares take in part of that weight.", "The remaining notes are on the crystal's structure and ground state.", "The gap in r²SCAN+U may be too narrow, but a U on Mo or W can also open a gap in a crystal that is really a metal.", "r²SCAN+U can choose the wrong magnetic order, or give one to a crystal that really has none.", "A U can give moments to a compound with one d electron that really has none, as it does the metal SrVO₃, and VO₂, whose ions really pair.", "With a U, an order of the d orbitals can distort a crystal far more than it really does."], "caution": "The crystal's structure or ground state is in some doubt; see the notes after the results.", "structure": {"cell": {"a": 8.342, "b": 8.363, "c": 8.672, "alpha": 90.19, "beta": 118.56, "gamma": 119.85}, "sites": [["V", "1a", 0, 0, 0], ["V", "1a", 0.006, 0.5035, 0.5094], ["V", "1a", 0.5623, 0.7744, 0.3469], ["Mo", "1a", 0.5726, 0.2789, 0.8537], ["P", "1a", 0.0565, 0.881, 0.6749], ["P", "1a", 0.0698, 0.6706, 0.1798], ["P", "1a", 0.5015, 0.3881, 0.1816], ["P", "1a", 0.5022, 0.6181, 0.678], ["P", "1a", 0.7803, 0.1027, 0.1784], ["P", "1a", 0.8012, 0.1719, 0.6821], ["O", "1a", 0.0195, 0.8215, 0.1393], ["O", "1a", 0.0375, 0.8873, 0.8419], ["O", "1a", 0.0857, 0.6389, 0.3606], ["O", "1a", 0.1029, 0.7251, 0.6626], ["O", "1a", 0.2353, 0.0732, 0.6882], ["O", "1a", 0.2782, 0.5453, 0.6534], ["O", "1a", 0.2997, 0.7477, 0.2128], ["O", "1a", 0.3168, 0.1913, 0.1592], ["O", "1a", 0.4565, 0.5435, 0.1999], ["O", "1a", 0.4736, 0.6408, 0.4931], ["O", "1a", 0.5257, 0.392, 0.0184], ["O", "1a", 0.5477, 0.4622, 0.7144], ["O", "1a", 0.6019, 0.1089, 0.011], ["O", "1a", 0.6199, 0.156, 0.7001], ["O", "1a", 0.6572, 0.9071, 0.2074], ["O", "1a", 0.6779, 0.8093, 0.8329], ["O", "1a", 0.684, 0.0086, 0.509], ["O", "1a", 0.7201, 0.4469, 0.3594], ["O", "1a", 0.8356, 0.8089, 0.4953], ["O", "1a", 0.908, 0.2696, 0.3509], ["O", "1a", 0.9078, 0.4789, 0.0248], ["O", "1a", 0.9197, 0.3662, 0.6498], ["O", "1a", 0.945, 0.1049, 0.1426], ["O", "1a", 0.9777, 0.1701, 0.8529]], "relaxed_in": "r²SCAN+U (U = 1 eV on V and 2.7 eV on Mo)", "starting_structure": "a guess, made by putting other elements into a known structure and scaling its cell"}, "values": {"filled_shells": {"Mo 4d": {"electrons_per_atom": 3.6, "centre_eV": -3.96, "lower_mark_eV": -8.2, "upper_mark_eV": -0.1}, "V 3d": {"electrons_per_atom": 2.8, "centre_eV": -4.99, "lower_mark_eV": -8.6, "upper_mark_eV": -1.4}, "P 3p": {"electrons_per_atom": 1.0, "centre_eV": -6.39, "lower_mark_eV": -7.9, "upper_mark_eV": -3.3}, "O 2p": {"electrons_per_atom": 4.9, "centre_eV": -4.17, "lower_mark_eV": -7.9, "upper_mark_eV": -1.7}}, "shares_within_0.3_eV_of_the_valence_band_top_percent": {"O 2p": 42, "Mo 4d": 41, "V 3d": 11, "P 3p": 2, "the rest": 4}, "shares_within_0.3_eV_of_the_conduction_band_bottom_percent": {"V 3d": 72, "O 2p": 22, "P 3p": 2, "Mo 4d": 1, "the rest": 3}, "shares_of_the_highest_filled_state_percent": {"O 2p": 43, "Mo 4d": 32, "V 3d": 21, "P 3p": 2, "the rest": 3}, "shares_of_the_lowest_empty_state_percent": {"V 3d": 73, "O 2p": 21, "P 3p": 3, "Mo 4d": 1, "the rest": 3}, "other_spins_edge_below_the_valence_band_top_eV": 1.27, "other_spins_edge_above_the_conduction_band_bottom_eV": 0.19, "top_and_bottom_have_opposite_spins": false}, "ground_state": {"method": "r²SCAN+U", "program": "our DFT code", "energy_above_hull_meV_per_atom": 29, "magnetic_order": "ferromagnetic"}, "notes_on_the_results": {"notes": ["The remaining notes are on the crystal's structure and ground state.", "The crystal's relaxation began in space group R3 with 34 atoms in the primitive cell, and didn't keep that symmetry.", "Started from a learned potential's guess instead, DFT relaxes the crystal into another form, with space group P1 and 13.03 Å³ per atom, which is 12 meV per atom lower, and which the energy above the hull doesn't count.", "The electrons with a U may settle in several states, and this is the lowest that a search found in this cell."]}, "run_times": {"this_property": ["Our DFT code, r²SCAN+U single point with density of states (34 atoms, 100 k-points, 576-point k-mesh for the density of states, spin-polarised): 11 min on 16 vCPUs (AMD EPYC)."]}}